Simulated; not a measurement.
{"formula": "Ca2VWO6", "space_group": "C2/m", "property": "electric field gradients and quadrupole couplings", "method": {"name": "r²SCAN+U (U = 1 eV on V and 3 eV on W)", "program": "dft", "known_error": "In our tests on 74 crystals, none a known magnet or with a U, 83 quadrupole couplings lay typically 10% from the measured ones, but small ones can be far off, and in four salts with nearly degenerate d orbitals Fe's Mössbauer splittings were mostly 1.6 to 3 times too large."}, "notes": ["The gradients are for atoms at rest. Vzz is the tensor's principal value of largest size. A coupling is the size of eQVzz/h, for the isotope's tabulated quadrupole moment Q (Stone, IAEA, INDC(NDS)-0833, 2021). A site's number counts its element's sites in the structure's order.", "Spin–orbit coupling is left out, which can move the gradients at and beside W. In our tests it moved some heavy elements' by next to nothing, and Bi's in Bi₂Se₃ by over half.", "We haven't compared a gradient at W with measurement, so the known error doesn't cover it.", "The gradients are those of the magnetic state, whose order, uneven filling of the orbitals or slight distortion can give a site a gradient or an asymmetry that the structure's symmetry forbids. Where it makes a site's atoms differ, the largest is given. An NQR line leaves out the hyperfine field of that order, which would split it.", "The remaining notes are on the crystal's structure and ground state.", "In our tests on oxides, the gap in r²SCAN with a U missed measured ones by 0.5 eV on average, and was about as often too wide as too narrow.", "r²SCAN+U can choose the wrong magnetic order, or give one to a crystal that really has none."], "caution": "Some of these results are doubtful; see the notes after them.", "values": {"sites": {"Ca": {"Vzz_1e21_V_per_m2": -2.54, "asymmetry": 0.44, "isotope": "43Ca", "quadrupole_coupling_size_MHz": 2.51, "highest_NQR_line_MHz": 0.527}, "V": {"Vzz_1e21_V_per_m2": -0.68, "asymmetry": 0.47, "Vzz_axis": "at 44° to its shortest bond (to O)", "isotope": "51V", "quadrupole_coupling_size_MHz": 0.854, "highest_NQR_line_MHz": 0.179}, "W": {"Vzz_1e21_V_per_m2": -2.43, "asymmetry": 0.62}, "O1": {"Vzz_1e21_V_per_m2": -1.89, "asymmetry": 0.98, "isotope": "17O", "quadrupole_coupling_size_MHz": 1.17, "highest_NQR_line_MHz": 0.311}, "O2": {"Vzz_1e21_V_per_m2": 1.86, "asymmetry": 0.51, "isotope": "17O", "quadrupole_coupling_size_MHz": 1.15, "highest_NQR_line_MHz": 0.331}}}, "structure": {"cell": {"a": 9.476, "b": 5.506, "c": 5.51, "beta": 125.33}, "sites": [["Ca", "4i", 0.25, 0, 0.7329], ["V", "2a", 0, 0, 0], ["W", "2d", 0, 0.5, 0.5], ["O", "4i", 0.2608, 0, 0.1652], ["O", "8j", 0.052, 0.2559, 0.3116]], "relaxed_in": "r²SCAN+U (U = 1 eV on V and 3 eV on W)", "starting_structure": "a calculated one from the Materials Project"}, "ground_state": {"method": "r²SCAN+U", "program": "dft", "energy_above_hull_meV_per_atom": 21, "magnetic_order": "antiferromagnetic"}, "notes_on_the_results": {"notes": ["By Löwdin's projections, V's d orbitals hold 3.50 electrons, and dxy + dx²−y² − (dxz + dyz)/2 − dz² is +0.03, with z along the axis of Vzz. These counts move charge from anions to cations, so they compare only between sites with like neighbours, and to about 0.03 electron. A positive imbalance makes Vzz more positive, but uneven p orbitals, which aren't counted, often outweigh it.", "Where the asymmetry is near 1, Vzz's sign and axis say little.", "The remaining notes are on the crystal's structure and ground state.", "Another structure of this formula, one from the Materials Project in space group P2_1/c, lies 19 meV per atom below the crystal.", "The lowest calculated mixture of competing phases rests on the fitted energy of W, with which that metal's compounds are usually off by 0.1 eV for each of its atoms, and seldom by over 0.3. Alloys and other metal-rich compounds of W are left out in r²SCAN+U, and one of them might lower the mixture."]}, "run_times": {"this_property": ["r²SCAN+U single point with electric field gradients (20 atoms, 168 k-points, spin-polarised): 54 s on 16 vCPUs (AMD EPYC).", "r²SCAN+U single point (20 atoms, 168 k-points, spin-polarised): 62 s on 16 vCPUs (Intel Xeon).", "Together these used 31 vCPU-minutes."]}}